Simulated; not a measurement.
{"property": "adsorption energy beyond DFT", "adsorbate": "HfCl4", "adsorbate_name": "hafnium tetrachloride", "adsorbate_formula": "Cl4Hf", "surface": "bare Ru(0001)", "series": ["Adsorption of compounds of Hf on bare Ru(0001), changing the ligands", "Adsorption of the compounds MCl4 on bare Ru(0001), changing the central atom M", "Adsorption of HfCl4 on the close-packed faces of bare metals, changing the metal", "Adsorption of HfCl4 on the metals, nitrides and oxides that meet in selective deposition, changing the surface", "Adsorption of HfCl4 on Ru(0001), changing how the surface is ended"], "definition": "The energy of the slab with one adsorbate, less those of the relaxed clean slab and the free adsorbate, so that a negative one means binding. It has no zero-point, thermal or spin–orbit term.", "slab": "The slab was cut from the bulk crystal, with 4 atomic layers. The lowest 2 are held at the bulk's places. Its cell has 64 Ru, and one adsorbate on one side, which is 0.99 per nm².", "structures": "A value beyond DFT is from single points on r²SCAN+rVV10's lattice and structures, and not at its own minimum. The structure with the adsorbate is the lowest found in which it stays whole, from poses that learned potentials proposed. Its Hf is bonded to 2 Ru of the surface; 3 of its Cl are each bonded to 1 Ru of the surface.", "methods": {"RPA": "Exact exchange and the RPA's correlation on PBEsol's orbitals, with PAW, cutoffs of 570 eV for the orbitals and 200 eV for the response, and the DFT code's own corrections for that cutoff and for the mesh. It takes the whole slab, without spin, in a cell 24 Å high, with a shifted 2×2 mesh, and the free adsorbate in a box. The slab has Fermi–Dirac smearing of 0.1 eV.", "the functionals": "Plane-wave PAW DFT, with a dipole correction and Gaussian smearing of 0.2 eV, extrapolated to none. r²SCAN+rVV10 relaxed the slabs at a cutoff of 570 eV with a shifted 2×2 mesh, and their energies are single points with a shifted 3×3 mesh. rev-vdW-DF2 and vdW-DF2 each relaxed the lowest structure and its references again, with no search of its own (so a looser form may be lower in it) and with the slab scaled to its own lattice, at 510 eV (570 for vdW-DF2). The free adsorbate is in a box, at Γ with 0.01 eV of smearing. The DFT code's cutoffs are the middle of a smooth edge, and its single points have its search for lower electronic states. The slab's runs have no spin."}, "known_errors": {"beyond DFT": "This sort of face and adsorbate is unchecked against measurements. Against 16 measured energies of NH₃ and small organic molecules on Cu, Ag, Au and Pt, RPA erred by 0.12 eV (18%) on average, and missed our marks for changes between like cases; r²SCAN+rVV10 erred by 0.22 eV (31%) in the same cases. In tests of convergence alone, a finer mesh or a higher response cutoff moved the RPA by 0.01 eV (1%) on average.", "the functionals": "Against 16 measured energies of NH₃ and small organic molecules on Cu, Ag, Au and Pt, r²SCAN+rVV10 failed our check. It missed them by 0.22 eV on average (31% of their mean), always binding too strongly, and changes between like cases by 0.22 eV (42%). The other methods' errors in the energies were 11% in rev-vdW-DF2, 34% in vdW-DF2 and 55% in RPBE (4 cases). None of those adsorbates had Cl or Hf. Against the RPA on its own structures, on Cu, Ru, Mo and TiN, r²SCAN+rVV10 bound molecules more strongly by 0.42 eV on average (44%, in 38 cases), and atoms and radicals by 0.45 eV (12%, in 17). rev-vdW-DF2 did so by 21% and 13%. In 70 random cases, two searches that were at least as thorough as this one differed by over 0.05 eV in five (by up to 1.2 eV, or about 50%), and in a sixth only one of them found a minimum with the molecule whole. So a lower structure is missed in a few per cent or more. In 25 cases, 1.3 to 2 times the area moved the energy by 0.02 eV on average (1%), and 0.19 at most. On ten metallic faces two more held layers moved CO's and O's energies by 0.06 eV on average (2%), and by 0.13 at most."}, "adsorption_energy_eV": {"RPA": -2.38, "r²SCAN+rVV10": -2.91, "rev-vdW-DF2": -2.47, "vdW-DF2": -1.42}, "agreement": "All the methods agree on the sign.", "structure": {"about": "In Å, from the slab's nearest atom, with z along the outward normal.", "cell_ang": [[10.788, 0.0, 0.0], [-5.394, 9.343, 0.0], [0.0, 0.0, 27.0]], "adsorbate": ["Hf 0.98 -1.69 2.33", "Cl 3.00 -0.20 2.47", "Cl -1.33 -2.66 2.48", "Cl 1.87 -3.24 3.84", "Cl -0.26 0.50 2.38"], "nearest_atoms_of_the_slab": ["Ru 0.00 0.00 0.00", "Ru -1.34 -2.42 0.03", "Ru 2.74 -0.06 0.02", "Ru 1.40 -2.44 -0.06", "Ru -1.35 2.29 -0.04", "Ru 1.38 2.31 -0.04", "Ru -2.71 -0.04 -0.03", "Ru 5.44 -0.05 -0.04", "Ru 4.07 -2.43 -0.03", "Ru -2.68 -4.75 -0.03", "Ru 0.03 -4.75 -0.03", "Ru 4.08 2.30 -0.03", "Ru -4.05 -2.39 -0.03"]}, "run_times": ["the RPA on PBEsol's orbitals, in the DFT code (69 atoms): 187 s on one H200.", "the RPA on PBEsol's orbitals, in the DFT code (64 atoms): 193 s on one H100.", "the RPA on PBEsol's orbitals, for the free adsorbate, in the DFT code (5 atoms): 23 s on one H100."]}